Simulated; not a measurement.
{"formula": "ScZrGe2", "space_group": "Amm2", "property": "Bader charges", "method": {"name": "r²SCAN, with Bader's analysis of the density", "program": "our DFT code", "known_error": "In our tests on over 100 crystals, our DFT code's and VASP's mean charges of an element differed by 0.01 e in the median, and by about 0.3 e at most, in perchlorates, where our DFT code's match a calculation with all the electrons."}, "notes": ["A Bader charge is not an oxidation state: in a salt it's usually smaller, and in an alloy it also counts how the atoms share the space.", "Our own script averages the atoms' charges, and gives any maximum of the density on a bond between two like atoms of a non-metal or metalloid to those atoms.", "Electrons between the atoms, as in an electride, count as an atom's unless the density has a maximum there."], "values": {"mean_charges_e": {"Sc": 1.47, "Zr": 1.35, "Ge": -1.41}, "mean_basin_volumes_Å3": {"Sc": 11.6, "Zr": 16.0, "Ge": 24.0}}, "structure": {"cell": {"a": 3.841, "b": 3.893, "c": 10.113}, "sites": [["Sc", "2a", 0, 0, 0], ["Zr", "2b", 0.5, 0, 0.2744], ["Ge", "2a", 0, 0, 0.7303], ["Ge", "2b", 0.5, 0, 0.5476]], "relaxed_in": "r²SCAN", "starting_structure": "a calculated one from the Alexandria database"}, "ground_state": {"method": "r²SCAN", "program": "our DFT code", "energy_above_hull_meV_per_atom": 3, "magnetic_order": "none"}, "run_times": {"this_property": ["Our DFT code, r²SCAN single point with Bader charges (4 atoms, 2,880 k-points): 42 s on 4 vCPUs (AMD EPYC)."]}}